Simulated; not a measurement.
{"material": "Cu on 4H-SiC(000-1)", "family": "contacts to silicon carbide", "design": {"semiconductor": "4H-SiC", "face": "(000-1)", "contact": "Cu"}, "name": "Cu on 4H-SiC(000-1)", "semiconductor": "4H-SiC", "semiconductor_face": "(000-1)", "contact": "Cu", "contact_structure": "fcc", "contact_space_group": "Fm-3m", "spin": "none, so any magnetic order is left out", "terminating_element": null, "segregated_element": null, "method": "Periodic cells of alternating semiconductor and contact, each with two interfaces and its own orientation of the contact, which takes the strain. The learned potential PET-MAD chose each cell's endings and arrangement. Our DFT code then relaxed all but the semiconductor's middle in r²SCAN (PAW, 480 eV). A barrier joins r²SCAN's Fermi level to the bulk's HSE06 band edges through the electrostatic potential in that middle, with spin–orbit coupling in the valence edge. It is the named face's, and the interface energy is the mean of that face's and the opposite one's. The interface energy is against the bulk semiconductor and the strained contact, whose strain energy is the learned potential's, at the chemical potentials given, and against the pure element for any added atoms. A relaxation has settled once its forces are under 0.12 eV/Å and the next step promises under 0.03 eV, or once they are under 0.35 eV/Å and two steps have gained under 0.03 eV.", "check_against_measurements": {"summary": "This method failed its comparison with measurements on such contacts. Against 8 published barriers of cleanly laid or reacted contacts on bare 6H-SiC, it was 0.39 eV off (root mean square), and 0.18 eV too high on average. Seven more, on oxygen-covered 3C-SiC, were 0.71 eV too low. Over all 15, the difference between two contacts was 0.51 eV off, which is worse than the 0.41 eV of predicting none, and had the right sign in only 12 of 23 pairs that differ by 0.2 eV or more. Most compounds, and interface energies, are unchecked. The calculated gaps are 0.11 to 0.14 eV under the measured ones in Hara's thesis (Kyoto University). So these values are this method's, and aren't known to be a real contact's.", "properties": {}}, "notes": ["on this polar face the barrier is rough, as the potential's slope in the semiconductor's middle is followed in a straight line to the face", "every interface is clean and at 0 K; the search lets the outer 3 to 4 Å of each crystal mix, which for a reactive metal can take up most or all of the contact, as that may be only 11 Å thick", "the search is short and can miss the lowest arrangement, and the barriers have no image lowering or band bending", "the k-mesh is shifted to leave out the zone's centre, so states at a band's very edge aren't sampled; a negative barrier means that the Fermi level lies in the band, and its size is rough", "VASP supplied the band edges' small steps from the k-mesh to the true extrema, and the spin–orbit shift", "the search could add or remove outer atoms, so the element that meets the contact needn't be the one that usually ends this face"], "electron_barrier_eV": 1.13, "hole_barrier_eV": 2.01, "hse06_band_gap_eV": 3.14, "interface_energy_J_per_m2": 1.82, "values_are": "means over the cells", "cells_without_a_result": 0, "barrier_standard_error_eV": 0.14, "barrier_standard_error_is": "from the 0.27 eV by which such a contact's cells usually scatter", "chemical_potentials_against_the_elements_eV": {"Si": -0.36, "C": -0.36, "Cu": 0.0}, "cells": [{"contact_face": "(111)", "contact_strains_percent": [1.2, 1.2], "area_angstrom2": 73.7, "formula": "C72Cu87Si82", "electron_barrier_eV": 0.97, "hole_barrier_eV": 2.16, "interface_energy_J_per_m2": 1.81, "rough_electron_barrier_at_the_opposite_face_eV": 1.81, "k_mesh": [4, 4, 1], "largest_force_eV_per_angstrom": 0.11, "relaxation_settled": true, "thickest_mixed_layer_angstrom": 0.2, "contact_atoms": 87, "contact_atoms_over_3.6_angstrom_from_the_semiconductors": 55, "structure_from_the_learned_potential": {"lattice_angstrom": [[9.227, 0.0, 0.0], [4.614, 7.991, 0.0], [1.689, -3.7, 36.184]], "species": ["Cu", "Cu", "Cu", "Cu", "Cu", "Cu", "Cu", "Cu", "Cu", "Cu", "Cu", "Cu", "Cu", "Si", "Cu", "Cu", "Cu", "Cu", "Cu", "Cu", "Cu", "Cu", "Cu", "Cu", "Cu", "Cu", "Si", "Si", "Si", "Si", "Si", "Si", "Si", "Si", "Si", "C", "C", "C", "C", "C", "C", "C", "C", "C", "Si", "Si", "Si", "Si", "Si", "Si", "Si", "Si", "Si", "C", "C", "C", "C", "C", "C", "C", "C", "C", "Si", "Si", "Si", "Si", "Si", "Si", "Si", "Si", "Si", "C", "C", "C", "C", "C", "C", "C", "C", "C", "Si", "Si", "Si", "Si", "Si", "Si", "Si", "Si", "Si", "C", "C", "C", "C", "C", "C", "C", "C", "C", "Si", "Si", "Si", "Si", "Si", "Si", "Si", "Si", "Si", "C", "C", "C", "C", "C", "C", "C", "C", "C", "Si", "Si", "Si", "Si", "Si", "Si", "Si", "Si", "Si", "C", "C", "C", "C", "C", "C", "C", "C", "C", "Si", "Si", "Si", "Si", "Si", "Si", "Si", "Si", "Si", "C", "C", "C", "C", "C", "C", "C", "C", "C", "Si", "Si", "Si", "Si", "Si", "Si", "Si", "Si", "Si", "C", "C", "C", "C", "C", "C", "C", "C", "C", "Si", "Si", "Si", "Si", "Si", "Si", "Si", "Si", "Si", "Cu", "Cu", "Cu", "Cu", "Cu", "Cu", "Cu", "Cu", "Cu", "Cu", "Cu", "Cu", "Cu", "Cu", "Cu", "Cu", "Cu", "Cu", "Cu", "Cu", "Cu", "Cu", "Cu", "Cu", "Cu", "Cu", "Cu", "Cu", "Cu", "Cu", "Cu", "Cu", "Cu", "Cu", "Cu", "Cu", "Cu", "Cu", "Cu", "Cu", "Cu", "Cu", "Cu", "Cu", "Cu", "Cu", "Cu", "Cu", "Cu", "Cu", "Cu", "Cu", "Cu", "Cu", "Cu", "Cu", "Cu", "Cu", "Cu", "Cu", "Cu", "Cu"], "cartesian_positions_angstrom": [[4.732, 5.751, -14.734], [6.491, 3.903, -14.73], [7.211, 6.35, -14.733], [3.287, 0.855, -14.723], [11.454, 5.104, -14.731], [5.784, 1.443, -14.715], [9.692, 6.97, -14.72], [8.301, 2.061, -14.721], [12.181, 7.592, -14.718], [4.0, 3.324, -14.702], [0.857, 0.208, -14.704], [8.96, 4.485, -14.71], [10.755, 2.674, -14.613], [6.141, 0.008, -12.756], [8.27, 7.442, -12.694], [12.482, 6.129, -12.694], [6.896, 2.437, -12.689], [9.979, 5.537, -12.685], [4.397, 1.912, -12.677], [8.661, 0.573, -12.676], [5.105, 4.315, -12.626], [5.772, 6.75, -12.626], [7.546, 4.952, -12.628], [1.91, 1.24, -12.505], [2.582, 3.725, -12.508], [9.318, 3.064, -12.497], [6.152, 5.332, -10.442], [9.207, 5.328, -10.424], [12.291, 5.342, -10.423], [4.63, 7.978, -10.423], [3.093, 0.012, -10.421], [7.687, 2.65, -10.422], [4.623, 2.689, -10.421], [1.539, 2.668, -10.409], [10.766, 7.995, -10.369], [9.223, 3.549, -9.775], [1.546, 0.892, -9.773], [3.073, 3.563, -9.774], [6.159, 3.558, -9.764], [4.613, 6.212, -9.764], [7.686, 6.224, -9.766], [10.751, 6.215, -9.762], [7.699, 0.879, -9.762], [4.62, 0.906, -9.761], [7.687, 6.221, -7.874], [4.613, 6.215, -7.874], [6.155, 3.556, -7.873], [1.541, 0.891, -7.873], [9.226, 3.552, -7.873], [3.075, 3.558, -7.873], [10.759, 6.216, -7.87], [7.695, 0.887, -7.869], [4.615, 0.898, -7.869], [7.691, 4.444, -7.252], [10.762, 4.441, -7.252], [4.613, 4.44, -7.252], [6.149, 7.108, -7.252], [9.23, 1.777, -7.252], [3.075, 1.782, -7.252], [12.301, 7.102, -7.25], [6.156, 1.78, -7.25], [9.224, 7.11, -7.251], [6.154, 1.778, -5.354], [7.69, 4.442, -5.355], [9.226, 7.106, -5.355], [9.228, 1.778, -5.354], [10.765, 4.441, -5.355], [12.303, 7.104, -5.354], [3.076, 1.779, -5.354], [4.614, 4.441, -5.355], [6.152, 7.106, -5.355], [7.69, 0.889, -4.722], [9.228, 3.553, -4.722], [10.764, 6.217, -4.722], [1.538, 0.89, -4.722], [3.075, 3.554, -4.722], [4.614, 6.216, -4.722], [4.614, 0.891, -4.722], [6.152, 3.554, -4.722], [7.689, 6.217, -4.722], [7.69, 0.888, -2.832], [9.227, 3.552, -2.832], [10.765, 6.215, -2.832], [1.538, 0.888, -2.832], [3.076, 3.552, -2.832], [4.614, 6.215, -2.832], [4.614, 0.888, -2.832], [6.152, 3.552, -2.832], [7.69, 6.215, -2.832], [0.0, 0.0, -2.209], [1.538, 2.664, -2.209], [3.076, 5.327, -2.209], [3.076, 0.0, -2.209], [4.614, 2.664, -2.209], [6.152, 5.327, -2.209], [6.152, 0.0, -2.209], [7.69, 2.664, -2.209], [9.227, 5.327, -2.209], [0.0, 0.0, -0.315], [1.538, 2.664, -0.315], [3.076, 5.327, -0.315], [3.076, 0.0, -0.315], [4.614, 2.664, -0.315], [6.152, 5.327, -0.315], [6.152, 0.0, -0.315], [7.69, 2.664, -0.315], [9.227, 5.327, -0.315], [7.69, 0.888, 0.315], [9.227, 3.552, 0.315], [10.765, 6.215, 0.315], [1.538, 0.888, 0.315], [3.076, 3.552, 0.315], [4.614, 6.215, 0.315], [4.614, 0.888, 0.315], [6.152, 3.552, 0.315], [7.69, 6.215, 0.315], [7.69, 0.888, 2.203], [9.227, 3.552, 2.203], [10.765, 6.215, 2.203], [1.538, 0.888, 2.203], [3.076, 3.552, 2.203], [4.614, 6.215, 2.203], [4.614, 0.888, 2.203], [6.152, 3.552, 2.203], [7.69, 6.215, 2.203], [6.152, 1.776, 2.826], [7.69, 4.44, 2.826], [9.227, 7.103, 2.826], [9.227, 1.776, 2.826], [10.765, 4.44, 2.826], [12.303, 7.103, 2.826], [3.076, 1.776, 2.826], [4.614, 4.44, 2.826], [6.152, 7.103, 2.826], [6.148, 1.778, 4.713], [7.687, 4.435, 4.724], [9.23, 7.102, 4.723], [9.224, 1.778, 4.705], [10.766, 4.44, 4.728], [12.296, 7.094, 4.715], [3.08, 1.783, 4.717], [4.62, 4.435, 4.721], [6.153, 7.102, 4.707], [7.684, 0.884, 5.322], [9.226, 3.551, 5.362], [10.759, 6.209, 5.388], [1.536, 0.891, 5.319], [3.083, 3.563, 5.373], [4.615, 6.211, 5.341], [4.616, 0.889, 5.355], [6.153, 3.544, 5.385], [7.69, 6.213, 5.356], [7.681, 0.877, 7.186], [1.534, 0.892, 7.182], [4.614, 6.218, 7.214], [7.687, 6.216, 7.238], [4.616, 0.89, 7.243], [9.224, 3.542, 7.251], [3.093, 3.572, 7.271], [6.153, 3.524, 7.292], [10.753, 6.211, 7.293], [0.005, 0.002, 7.796], [1.546, 2.66, 7.826], [3.059, 0.006, 7.822], [6.146, 5.328, 7.854], [7.706, 2.629, 7.88], [6.15, 0.006, 7.879], [4.609, 2.651, 7.909], [9.195, 5.309, 7.922], [12.321, 5.362, 7.923], [1.81, 2.45, 9.671], [2.974, 0.339, 9.668], [8.941, 0.099, 9.655], [6.228, 5.371, 9.712], [7.947, 2.325, 9.746], [11.1, 7.983, 9.762], [4.295, 2.428, 9.8], [8.948, 5.215, 9.82], [12.435, 5.726, 9.808], [7.546, 6.611, 11.168], [10.57, 6.076, 11.186], [6.207, 1.951, 11.201], [9.601, 3.334, 11.2], [4.974, 4.121, 11.224], [2.68, 3.93, 11.209], [4.664, 0.213, 11.23], [7.365, 4.07, 11.239], [4.923, 6.549, 11.266], [1.24, 0.813, 11.267], [7.939, 1.704, 13.105], [11.763, 7.196, 13.161], [2.89, 0.365, 13.168], [3.656, 2.809, 13.217], [9.225, 6.568, 13.238], [6.646, 5.851, 13.268], [4.187, 5.284, 13.293], [10.416, 2.273, 13.275], [10.979, 4.732, 13.308], [6.096, 3.423, 13.332], [4.995, 7.804, 13.336], [8.563, 4.142, 13.358], [5.444, 1.007, 13.374], [6.456, 2.041, 15.348], [8.926, 2.649, 15.303], [2.192, 3.283, 15.312], [9.61, 5.129, 15.362], [4.647, 3.88, 15.323], [12.078, 5.76, 15.329], [10.316, 7.546, 15.333], [7.124, 4.508, 15.36], [5.324, 6.339, 15.337], [8.165, 0.221, 15.27], [7.815, 6.944, 15.286], [1.476, 0.817, 15.309], [3.93, 1.412, 15.296], [7.495, 3.07, 17.376], [9.976, 3.671, 17.363], [3.224, 4.306, 17.362], [10.667, 6.144, 17.399], [5.706, 4.916, 17.386], [3.919, 6.769, 17.363], [6.769, 0.6, 17.366], [8.19, 5.537, 17.392], [6.416, 7.367, 17.363], [9.258, 1.216, 17.344], [4.276, -0.008, 17.359], [2.521, 1.835, 17.364], [5.001, 2.454, 17.358], [8.559, 4.092, 19.412], [11.026, 4.704, 19.412], [4.283, 5.33, 19.41], [11.727, 7.167, 19.431], [6.784, 5.942, 19.441], [4.989, 7.775, 19.402], [7.839, 1.63, 19.397], [9.242, 6.573, 19.444], [2.858, 0.39, 19.426], [10.326, 2.236, 19.413], [5.346, 1.029, 19.402], [3.58, 2.865, 19.401], [6.066, 3.488, 19.422]]}, "structure_relaxed_in_r2scan": {"lattice_angstrom": [[9.227, 0.0, 0.0], [4.614, 7.991, 0.0], [1.696, -3.711, 36.162]], "species": ["Cu", "Cu", "Cu", "Cu", "Cu", "Cu", "Cu", "Cu", "Cu", "Cu", "Cu", "Cu", "Cu", "Si", "Cu", "Cu", "Cu", "Cu", "Cu", "Cu", "Cu", "Cu", "Cu", "Cu", "Cu", "Cu", "Si", "Si", "Si", "Si", "Si", "Si", "Si", "Si", "Si", "C", "C", "C", "C", "C", "C", "C", "C", "C", "Si", "Si", "Si", "Si", "Si", "Si", "Si", "Si", "Si", "C", "C", "C", "C", "C", "C", "C", "C", "C", "Si", "Si", "Si", "Si", "Si", "Si", "Si", "Si", "Si", "C", "C", "C", "C", "C", "C", "C", "C", "C", "Si", "Si", "Si", "Si", "Si", "Si", "Si", "Si", "Si", "C", "C", "C", "C", "C", "C", "C", "C", "C", "Si", "Si", "Si", "Si", "Si", "Si", "Si", "Si", "Si", "C", "C", "C", "C", "C", "C", "C", "C", "C", "Si", "Si", "Si", "Si", "Si", "Si", "Si", "Si", "Si", "C", "C", "C", "C", "C", "C", "C", "C", "C", "Si", "Si", "Si", "Si", "Si", "Si", "Si", "Si", "Si", "C", "C", "C", "C", "C", "C", "C", "C", "C", "Si", "Si", "Si", "Si", "Si", "Si", "Si", "Si", "Si", "C", "C", "C", "C", "C", "C", "C", "C", "C", "Si", "Si", "Si", "Si", "Si", "Si", "Si", "Si", "Si", "Cu", "Cu", "Cu", "Cu", "Cu", "Cu", "Cu", "Cu", "Cu", "Cu", "Cu", "Cu", "Cu", "Cu", "Cu", "Cu", "Cu", "Cu", "Cu", "Cu", "Cu", "Cu", "Cu", "Cu", "Cu", "Cu", "Cu", "Cu", "Cu", "Cu", "Cu", "Cu", "Cu", "Cu", "Cu", "Cu", "Cu", "Cu", "Cu", "Cu", "Cu", "Cu", "Cu", "Cu", "Cu", "Cu", "Cu", "Cu", "Cu", "Cu", "Cu", "Cu", "Cu", "Cu", "Cu", "Cu", "Cu", "Cu", "Cu", "Cu", "Cu", "Cu"], "cartesian_positions_angstrom": [[4.722, 5.745, -14.726], [6.48, 3.898, -14.721], [7.204, 6.348, -14.72], [3.287, 0.854, -14.716], [11.428, 5.103, -14.728], [5.777, 1.444, -14.702], [9.675, 6.959, -14.706], [8.293, 2.045, -14.711], [12.176, 7.58, -14.709], [3.987, 3.329, -14.697], [0.859, 0.198, -14.702], [8.943, 4.479, -14.709], [10.745, 2.67, -14.624], [6.144, -0.01, -12.751], [8.265, 7.466, -12.693], [12.462, 6.097, -12.698], [6.917, 2.43, -12.68], [9.936, 5.525, -12.681], [4.407, 1.938, -12.675], [8.683, 0.53, -12.679], [5.095, 4.32, -12.608], [5.798, 6.738, -12.615], [7.535, 4.925, -12.612], [1.906, 1.242, -12.54], [2.556, 3.709, -12.534], [9.32, 3.052, -12.527], [6.151, 5.331, -10.457], [9.211, 5.325, -10.435], [12.291, 5.339, -10.437], [4.631, 7.982, -10.433], [3.088, 0.012, -10.437], [7.694, 2.655, -10.425], [4.626, 2.693, -10.436], [1.544, 2.668, -10.418], [10.766, 7.996, -10.365], [9.228, 3.549, -9.762], [1.546, 0.891, -9.762], [3.078, 3.563, -9.766], [6.165, 3.559, -9.758], [4.614, 6.212, -9.764], [7.685, 6.223, -9.766], [10.754, 6.216, -9.758], [7.7, 0.882, -9.757], [4.619, 0.907, -9.761], [7.688, 6.219, -7.881], [4.615, 6.216, -7.88], [6.157, 3.556, -7.877], [1.544, 0.892, -7.874], [9.229, 3.549, -7.873], [3.076, 3.558, -7.876], [10.761, 6.216, -7.874], [7.696, 0.886, -7.872], [4.616, 0.898, -7.876], [7.694, 4.443, -7.244], [10.765, 4.441, -7.244], [4.616, 4.441, -7.245], [6.152, 7.107, -7.245], [9.232, 1.775, -7.242], [3.078, 1.782, -7.243], [12.304, 7.101, -7.244], [6.157, 1.78, -7.244], [9.226, 7.109, -7.246], [6.154, 1.778, -5.355], [7.692, 4.442, -5.354], [9.227, 7.106, -5.356], [9.229, 1.776, -5.353], [10.766, 4.441, -5.354], [12.304, 7.103, -5.355], [3.077, 1.779, -5.354], [4.615, 4.441, -5.354], [6.152, 7.105, -5.355], [7.691, 0.888, -4.716], [9.228, 3.552, -4.716], [10.765, 6.217, -4.717], [1.54, 0.889, -4.716], [3.076, 3.554, -4.716], [4.615, 6.216, -4.716], [4.615, 0.89, -4.717], [6.153, 3.553, -4.717], [7.69, 6.217, -4.716], [7.69, 0.888, -2.832], [9.227, 3.552, -2.832], [10.765, 6.215, -2.832], [1.538, 0.888, -2.832], [3.076, 3.552, -2.832], [4.614, 6.215, -2.832], [4.614, 0.888, -2.832], [6.152, 3.552, -2.832], [7.69, 6.215, -2.832], [0.0, 0.0, -2.209], [1.538, 2.664, -2.209], [3.076, 5.327, -2.209], [3.076, 0.0, -2.209], [4.614, 2.664, -2.209], [6.152, 5.327, -2.209], [6.152, 0.0, -2.209], [7.69, 2.664, -2.209], [9.227, 5.327, -2.209], [0.0, 0.0, -0.315], [1.538, 2.664, -0.315], [3.076, 5.327, -0.315], [3.076, 0.0, -0.315], [4.614, 2.664, -0.315], [6.152, 5.327, -0.315], [6.152, 0.0, -0.315], [7.69, 2.664, -0.315], [9.227, 5.327, -0.315], [7.69, 0.888, 0.315], [9.227, 3.552, 0.315], [10.765, 6.215, 0.315], [1.538, 0.888, 0.315], [3.076, 3.552, 0.315], [4.614, 6.215, 0.315], [4.614, 0.888, 0.315], [6.152, 3.552, 0.315], [7.69, 6.215, 0.315], [7.69, 0.888, 2.203], [9.227, 3.552, 2.203], [10.765, 6.215, 2.203], [1.538, 0.888, 2.203], [3.076, 3.552, 2.203], [4.614, 6.215, 2.203], [4.614, 0.888, 2.203], [6.152, 3.552, 2.203], [7.69, 6.215, 2.203], [6.152, 1.776, 2.826], [7.69, 4.44, 2.826], [9.227, 7.103, 2.826], [9.227, 1.776, 2.826], [10.765, 4.44, 2.826], [12.303, 7.103, 2.826], [3.076, 1.776, 2.826], [4.614, 4.44, 2.826], [6.152, 7.103, 2.826], [6.147, 1.778, 4.716], [7.686, 4.436, 4.729], [9.23, 7.102, 4.727], [9.225, 1.779, 4.707], [10.765, 4.44, 4.731], [12.298, 7.095, 4.718], [3.08, 1.782, 4.72], [4.621, 4.434, 4.724], [6.153, 7.1, 4.71], [7.685, 0.885, 5.32], [9.225, 3.551, 5.362], [10.761, 6.209, 5.386], [1.535, 0.888, 5.314], [3.083, 3.561, 5.372], [4.616, 6.209, 5.339], [4.617, 0.889, 5.355], [6.152, 3.543, 5.388], [7.69, 6.214, 5.357], [7.685, 0.877, 7.183], [1.532, 0.888, 7.177], [4.616, 6.217, 7.215], [7.688, 6.217, 7.243], [4.615, 0.889, 7.246], [9.222, 3.539, 7.253], [3.091, 3.564, 7.275], [6.151, 3.521, 7.306], [10.758, 6.213, 7.295], [0.005, -0.002, 7.789], [1.543, 2.651, 7.823], [3.057, 0.01, 7.818], [6.15, 5.33, 7.86], [7.708, 2.624, 7.877], [6.154, 0.007, 7.877], [4.602, 2.644, 7.924], [9.199, 5.31, 7.922], [12.325, 5.358, 7.92], [1.75, 2.431, 9.671], [2.948, 0.326, 9.667], [8.947, 0.094, 9.645], [6.219, 5.396, 9.713], [7.962, 2.315, 9.742], [11.095, 8.003, 9.76], [4.267, 2.414, 9.816], [8.989, 5.234, 9.817], [12.439, 5.712, 9.805], [7.566, 6.604, 11.162], [10.59, 6.106, 11.183], [6.216, 1.974, 11.199], [9.579, 3.338, 11.204], [4.959, 4.128, 11.208], [2.651, 3.92, 11.181], [4.658, 0.245, 11.21], [7.365, 4.101, 11.217], [4.919, 6.542, 11.257], [1.236, 0.79, 11.265], [7.929, 1.718, 13.139], [11.746, 7.193, 13.193], [2.89, 0.367, 13.17], [3.667, 2.815, 13.204], [9.224, 6.568, 13.234], [6.636, 5.874, 13.263], [4.184, 5.287, 13.297], [10.419, 2.279, 13.269], [10.99, 4.728, 13.304], [6.099, 3.446, 13.329], [4.976, 7.81, 13.329], [8.562, 4.153, 13.353], [5.446, 1.018, 13.37], [6.449, 2.058, 15.342], [8.933, 2.665, 15.31], [2.205, 3.288, 15.31], [9.612, 5.14, 15.354], [4.649, 3.896, 15.32], [12.072, 5.767, 15.332], [10.307, 7.563, 15.333], [7.125, 4.528, 15.352], [5.312, 6.356, 15.334], [8.161, 0.238, 15.282], [7.805, 6.952, 15.281], [1.468, 0.824, 15.3], [3.926, 1.425, 15.297], [7.492, 3.069, 17.37], [9.976, 3.67, 17.36], [3.228, 4.304, 17.361], [10.668, 6.145, 17.393], [5.708, 4.918, 17.382], [3.917, 6.766, 17.364], [6.763, 0.6, 17.366], [8.197, 5.532, 17.385], [6.412, 7.357, 17.354], [9.26, 1.213, 17.349], [4.271, -0.01, 17.354], [2.51, 1.832, 17.361], [4.993, 2.453, 17.356], [8.557, 4.082, 19.404], [11.027, 4.696, 19.414], [4.277, 5.318, 19.411], [11.72, 7.163, 19.429], [6.775, 5.931, 19.432], [4.985, 7.764, 19.398], [7.834, 1.626, 19.389], [9.241, 6.561, 19.436], [2.849, 0.387, 19.412], [10.317, 2.232, 19.413], [5.337, 1.022, 19.395], [3.571, 2.859, 19.399], [6.058, 3.477, 19.415]]}}, {"contact_face": "(100)", "contact_strains_percent": [5.3, 1.4], "area_angstrom2": 41.0, "formula": "C40Cu46Si46", "electron_barrier_eV": 1.07, "hole_barrier_eV": 2.06, "interface_energy_J_per_m2": 1.89, "rough_electron_barrier_at_the_opposite_face_eV": 1.79, "k_mesh": [6, 4, 1], "largest_force_eV_per_angstrom": 0.064, "relaxation_settled": true, "thickest_mixed_layer_angstrom": 0.2, "contact_atoms": 46, "contact_atoms_over_3.6_angstrom_from_the_semiconductors": 25, "structure_from_the_learned_potential": {"lattice_angstrom": [[4.614, 2.664, 0.0], [-6.152, 5.327, 0.0], [0.066, 0.344, 35.793]], "species": ["Cu", "Cu", "Cu", "Cu", "Cu", "Cu", "Si", "Cu", "Cu", "Cu", "Cu", "Cu", "Si", "Si", "Si", "Si", "Si", "C", "C", "C", "C", "C", "Si", "Si", "Si", "Si", "Si", "C", "C", "C", "C", "C", "Si", "Si", "Si", "Si", "Si", "C", "C", "C", "C", "C", "Si", "Si", "Si", "Si", "Si", "C", "C", "C", "C", "C", "Si", "Si", "Si", "Si", "Si", "C", "C", "C", "C", "C", "Si", "Si", "Si", "Si", "Si", "C", "C", "C", "C", "C", "Si", "Si", "Si", "Si", "Si", "C", "C", "C", "C", "C", "Si", "Si", "Si", "Si", "Si", "C", "C", "C", "C", "C", "Si", "Si", "Si", "Si", "Si", "Cu", "Cu", "Cu", "Cu", "Cu", "Cu", "Cu", "Cu", "Cu", "Cu", "Cu", "Cu", "Cu", "Cu", "Cu", "Cu", "Cu", "Cu", "Cu", "Cu", "Cu", "Cu", "Cu", "Cu", "Cu", "Cu", "Cu", "Cu", "Cu", "Cu", "Cu", "Cu", "Cu", "Cu", "Cu"], "cartesian_positions_angstrom": [[-0.015, 2.632, -14.41], [2.293, 3.962, -14.41], [-4.888, 5.731, -14.358], [-3.612, 3.518, -14.355], [-2.564, 7.065, -14.336], [-1.29, 4.866, -14.332], [-3.106, 5.289, -12.766], [-1.789, 3.039, -12.71], [1.757, 2.227, -12.71], [-0.524, 0.862, -12.625], [0.507, 4.402, -12.613], [-0.751, 6.643, -12.551], [1.54, 2.668, -10.419], [-6.137, 5.332, -10.424], [0.009, 5.346, -10.424], [-1.538, 2.668, -10.416], [-3.084, 5.324, -10.377], [-1.544, 6.216, -9.773], [-0.0, 3.557, -9.774], [3.076, 3.554, -9.772], [-4.613, 6.217, -9.755], [-3.077, 3.555, -9.751], [-0.001, 3.557, -7.878], [3.077, 3.554, -7.877], [-1.538, 6.218, -7.872], [-4.616, 6.22, -7.869], [-3.076, 3.552, -7.867], [-3.076, 7.106, -7.252], [-0.002, 1.781, -7.252], [-1.538, 4.443, -7.251], [1.538, 4.44, -7.252], [-4.617, 4.442, -7.25], [-0.0, 1.778, -5.356], [-4.614, 4.441, -5.354], [-3.075, 7.106, -5.355], [1.538, 4.44, -5.356], [-1.537, 4.442, -5.355], [1.538, 0.89, -4.722], [-3.075, 3.553, -4.722], [-1.538, 6.217, -4.72], [3.076, 3.553, -4.721], [-0.0, 3.553, -4.721], [1.538, 0.888, -2.832], [-3.076, 3.552, -2.832], [-1.538, 6.215, -2.832], [3.076, 3.552, -2.832], [0.0, 3.552, -2.832], [-3.076, 5.327, -2.209], [-1.538, 2.664, -2.209], [0.0, 5.327, -2.209], [0.0, 0.0, -2.209], [1.538, 2.664, -2.209], [-3.076, 5.327, -0.315], [-1.538, 2.664, -0.315], [0.0, 5.327, -0.315], [0.0, 0.0, -0.315], [1.538, 2.664, -0.315], [1.538, 0.888, 0.315], [-3.076, 3.552, 0.315], [-1.538, 6.215, 0.315], [3.076, 3.552, 0.315], [0.0, 3.552, 0.315], [1.538, 0.888, 2.203], [-3.076, 3.552, 2.203], [-1.538, 6.215, 2.203], [3.076, 3.552, 2.203], [0.0, 3.552, 2.203], [0.0, 1.776, 2.826], [-4.614, 4.44, 2.826], [-3.076, 7.103, 2.826], [1.538, 4.44, 2.826], [-1.538, 4.44, 2.826], [-0.003, 1.773, 4.713], [-4.618, 4.438, 4.713], [-3.076, 7.103, 4.734], [1.54, 4.439, 4.715], [-1.536, 4.441, 4.715], [1.526, 0.88, 5.352], [-3.078, 3.554, 5.339], [-1.529, 6.211, 5.374], [3.077, 3.561, 5.373], [0.002, 3.547, 5.34], [0.009, 3.539, 7.214], [-3.081, 3.564, 7.214], [-4.641, 6.198, 7.237], [3.075, 3.567, 7.272], [-1.524, 6.203, 7.274], [1.537, 2.644, 7.833], [-3.092, 5.333, 7.835], [-1.545, 2.723, 7.878], [0.05, 5.288, 7.879], [4.592, 2.649, 7.917], [1.772, 2.487, 9.698], [-3.103, 5.619, 9.701], [0.396, 4.924, 9.733], [-1.699, 3.188, 9.735], [4.231, 2.44, 9.825], [-4.938, 6.027, 11.17], [2.546, 4.115, 11.165], [-1.306, 5.404, 11.174], [0.081, 2.981, 11.191], [-3.536, 3.908, 11.196], [0.572, 4.778, 12.893], [-1.724, 3.41, 12.894], [1.845, 2.508, 12.917], [-3.053, 5.659, 12.918], [-0.734, 6.998, 12.96], [-0.441, 1.183, 12.97], [2.351, 4.305, 14.601], [-3.522, 3.86, 14.613], [-4.807, 6.092, 14.643], [0.056, 2.996, 14.616], [-1.238, 5.193, 14.596], [-2.527, 7.41, 14.633], [-1.739, 3.416, 16.311], [-3.018, 5.632, 16.32], [1.841, 2.543, 16.325], [0.564, 4.755, 16.311], [-0.714, 6.966, 16.307], [-0.466, 1.209, 16.312], [-1.225, 5.194, 18.006], [-2.507, 7.419, 18.0], [2.358, 4.312, 18.022], [-3.538, 3.861, 18.01], [-4.821, 6.082, 18.004], [0.05, 2.977, 18.024], [-0.72, 6.97, 19.706], [-0.456, 1.185, 19.716], [-1.748, 3.436, 19.708], [-3.018, 5.643, 19.684], [1.858, 2.519, 19.701], [0.555, 4.763, 19.718]]}, "structure_relaxed_in_r2scan": {"lattice_angstrom": [[4.614, 2.664, 0.0], [-6.152, 5.327, 0.0], [0.053, 0.331, 35.771]], "species": ["Cu", "Cu", "Cu", "Cu", "Cu", "Cu", "Si", "Cu", "Cu", "Cu", "Cu", "Cu", "Si", "Si", "Si", "Si", "Si", "C", "C", "C", "C", "C", "Si", "Si", "Si", "Si", "Si", "C", "C", "C", "C", "C", "Si", "Si", "Si", "Si", "Si", "C", "C", "C", "C", "C", "Si", "Si", "Si", "Si", "Si", "C", "C", "C", "C", "C", "Si", "Si", "Si", "Si", "Si", "C", "C", "C", "C", "C", "Si", "Si", "Si", "Si", "Si", "C", "C", "C", "C", "C", "Si", "Si", "Si", "Si", "Si", "C", "C", "C", "C", "C", "Si", "Si", "Si", "Si", "Si", "C", "C", "C", "C", "C", "Si", "Si", "Si", "Si", "Si", "Cu", "Cu", "Cu", "Cu", "Cu", "Cu", "Cu", "Cu", "Cu", "Cu", "Cu", "Cu", "Cu", "Cu", "Cu", "Cu", "Cu", "Cu", "Cu", "Cu", "Cu", "Cu", "Cu", "Cu", "Cu", "Cu", "Cu", "Cu", "Cu", "Cu", "Cu", "Cu", "Cu", "Cu", "Cu"], "cartesian_positions_angstrom": [[-0.003, 2.642, -14.364], [2.298, 3.973, -14.372], [-4.879, 5.746, -14.328], [-3.615, 3.532, -14.328], [-2.545, 7.082, -14.287], [-1.275, 4.882, -14.289], [-3.094, 5.293, -12.766], [-1.788, 3.051, -12.706], [1.774, 2.235, -12.697], [-0.523, 0.886, -12.584], [0.526, 4.415, -12.583], [-0.734, 6.668, -12.542], [1.533, 2.664, -10.424], [-6.142, 5.319, -10.423], [0.001, 5.339, -10.421], [-1.539, 2.655, -10.43], [-3.092, 5.314, -10.384], [-1.553, 6.204, -9.768], [-0.006, 3.548, -9.774], [3.071, 3.545, -9.77], [-4.618, 6.209, -9.757], [-3.08, 3.545, -9.755], [-0.002, 3.551, -7.882], [3.074, 3.548, -7.882], [-1.542, 6.211, -7.874], [-4.617, 6.213, -7.876], [-3.077, 3.547, -7.874], [-3.078, 7.101, -7.245], [-0.003, 1.775, -7.25], [-1.539, 4.436, -7.245], [1.536, 4.436, -7.248], [-4.617, 4.436, -7.247], [-0.002, 1.776, -5.357], [-4.616, 4.438, -5.355], [-3.077, 7.103, -5.355], [1.537, 4.438, -5.356], [-1.538, 4.438, -5.354], [1.537, 0.887, -4.719], [-3.077, 3.55, -4.719], [-1.539, 6.214, -4.717], [3.075, 3.551, -4.718], [-0.0, 3.551, -4.718], [1.538, 0.888, -2.832], [-3.076, 3.552, -2.832], [-1.538, 6.215, -2.832], [3.076, 3.552, -2.832], [0.0, 3.552, -2.832], [-3.076, 5.327, -2.209], [-1.538, 2.664, -2.209], [0.0, 5.327, -2.209], [0.0, 0.0, -2.209], [1.538, 2.664, -2.209], [-3.076, 5.327, -0.315], [-1.538, 2.664, -0.315], [0.0, 5.327, -0.315], [0.0, 0.0, -0.315], [1.538, 2.664, -0.315], [1.538, 0.888, 0.315], [-3.076, 3.552, 0.315], [-1.538, 6.215, 0.315], [3.076, 3.552, 0.315], [0.0, 3.552, 0.315], [1.538, 0.888, 2.203], [-3.076, 3.552, 2.203], [-1.538, 6.215, 2.203], [3.076, 3.552, 2.203], [0.0, 3.552, 2.203], [0.0, 1.776, 2.826], [-4.614, 4.44, 2.826], [-3.076, 7.103, 2.826], [1.538, 4.44, 2.826], [-1.538, 4.44, 2.826], [-0.0, 1.773, 4.713], [-4.616, 4.44, 4.712], [-3.074, 7.102, 4.734], [1.542, 4.44, 4.716], [-1.534, 4.441, 4.716], [1.528, 0.881, 5.351], [-3.077, 3.556, 5.336], [-1.525, 6.21, 5.367], [3.079, 3.561, 5.366], [0.005, 3.547, 5.338], [0.013, 3.541, 7.215], [-3.077, 3.567, 7.211], [-4.635, 6.201, 7.239], [3.076, 3.565, 7.264], [-1.526, 6.207, 7.266], [1.542, 2.645, 7.834], [-3.088, 5.336, 7.835], [-1.543, 2.722, 7.866], [0.05, 5.294, 7.872], [4.595, 2.652, 7.909], [1.782, 2.502, 9.702], [-3.086, 5.605, 9.706], [0.396, 4.953, 9.722], [-1.71, 3.151, 9.721], [4.226, 2.441, 9.813], [-4.941, 6.03, 11.149], [2.531, 4.123, 11.174], [-1.291, 5.398, 11.181], [0.07, 2.988, 11.167], [-3.538, 3.913, 11.193], [0.576, 4.781, 12.885], [-1.723, 3.41, 12.893], [1.826, 2.506, 12.913], [-3.061, 5.652, 12.915], [-0.739, 7.005, 12.953], [-0.447, 1.189, 12.962], [2.35, 4.302, 14.6], [-3.526, 3.856, 14.617], [-4.813, 6.094, 14.636], [0.05, 3.004, 14.623], [-1.241, 5.196, 14.586], [-2.535, 7.409, 14.632], [-1.744, 3.418, 16.318], [-3.025, 5.634, 16.325], [1.835, 2.544, 16.336], [0.561, 4.757, 16.321], [-0.718, 6.968, 16.312], [-0.466, 1.208, 16.316], [-1.229, 5.196, 18.028], [-2.51, 7.42, 18.018], [2.357, 4.317, 18.04], [-3.54, 3.864, 18.041], [-4.828, 6.079, 18.034], [0.044, 2.975, 18.044], [-0.727, 6.968, 19.737], [-0.462, 1.184, 19.753], [-1.75, 3.437, 19.745], [-3.018, 5.648, 19.717], [1.856, 2.524, 19.731], [0.549, 4.76, 19.753]]}}, {"contact_face": "(100)", "contact_strains_percent": [6.4, 5.3], "area_angstrom2": 57.4, "formula": "C56Cu61Si64", "electron_barrier_eV": 1.3, "hole_barrier_eV": 1.84, "interface_energy_J_per_m2": 1.88, "rough_electron_barrier_at_the_opposite_face_eV": 1.71, "k_mesh": [6, 4, 1], "largest_force_eV_per_angstrom": 0.062, "relaxation_settled": true, "thickest_mixed_layer_angstrom": 0.3, "contact_atoms": 61, "contact_atoms_over_3.6_angstrom_from_the_semiconductors": 36, "structure_from_the_learned_potential": {"lattice_angstrom": [[4.614, 2.664, 0.0], [-7.689, 7.991, 0.0], [-2.751, -0.8, 35.137]], "species": ["Cu", "Cu", "Cu", "Cu", "Cu", "Cu", "Cu", "Cu", "Cu", "Cu", "Cu", "Cu", "Cu", "Cu", "Cu", "Cu", "Si", "Cu", "Cu", "Cu", "Cu", "Cu", "Cu", "Cu", "Si", "Si", "Si", "Si", "Si", "Si", "Si", "C", "C", "C", "C", "C", "C", "C", "Si", "Si", "Si", "Si", "Si", "Si", "Si", "C", "C", "C", "C", "C", "C", "C", "Si", "Si", "Si", "Si", "Si", "Si", "Si", "C", "C", "C", "C", "C", "C", "C", "Si", "Si", "Si", "Si", "Si", "Si", "Si", "C", "C", "C", "C", "C", "C", "C", "Si", "Si", "Si", "Si", "Si", "Si", "Si", "C", "C", "C", "C", "C", "C", "C", "Si", "Si", "Si", "Si", "Si", "Si", "Si", "C", "C", "C", "C", "C", "C", "C", "Si", "Si", "Si", "Si", "Si", "Si", "Si", "C", "C", "C", "C", "C", "C", "C", "Si", "Si", "Si", "Si", "Si", "Si", "Si", "C", "C", "C", "C", "C", "C", "C", "Si", "Si", "Si", "Si", "Si", "Si", "Si", "Cu", "Cu", "Cu", "Cu", "Cu", "Cu", "Cu", "Cu", "Cu", "Cu", "Cu", "Cu", "Cu", "Cu", "Cu", "Cu", "Cu", "Cu", "Cu", "Cu", "Cu", "Cu", "Cu", "Cu", "Cu", "Cu", "Cu", "Cu", "Cu", "Cu", "Cu", "Cu", "Cu", "Cu", "Cu", "Cu", "Cu", "Cu"], "cartesian_positions_angstrom": [[-2.406, 9.233, -15.817], [-1.105, 6.972, -15.81], [3.951, 3.544, -15.963], [-2.009, 3.209, -16.029], [0.311, 4.514, -16.027], [-3.406, 5.63, -15.784], [1.644, 2.211, -15.936], [-4.715, 7.89, -15.784], [-1.484, 5.017, -14.352], [2.124, 4.082, -14.358], [0.782, 6.326, -14.351], [-0.213, 2.734, -14.354], [-2.869, 7.438, -14.097], [-4.229, 9.794, -14.201], [-0.614, 8.717, -14.106], [-6.606, 8.444, -14.214], [-4.763, 7.972, -12.742], [-3.295, 5.443, -12.71], [1.584, 2.323, -12.69], [0.319, 4.546, -12.656], [-1.998, 3.222, -12.676], [-0.984, 6.755, -12.531], [3.867, 3.677, -12.525], [-2.409, 9.334, -12.485], [0.007, 5.342, -10.424], [-1.528, 2.667, -10.419], [-3.08, 5.324, -10.41], [1.534, 2.664, -10.403], [-1.526, 8.005, -10.439], [-7.672, 8.001, -10.417], [-4.629, 7.989, -10.383], [-3.08, 8.877, -9.787], [-1.54, 6.222, -9.783], [3.078, 3.552, -9.775], [-0.001, 3.558, -9.766], [-3.073, 3.551, -9.764], [-4.618, 6.217, -9.761], [-6.152, 8.88, -9.745], [-3.076, 8.882, -7.876], [-0.003, 3.56, -7.873], [-3.076, 3.553, -7.875], [-1.536, 6.222, -7.88], [3.08, 3.556, -7.875], [-4.615, 6.217, -7.872], [-6.153, 8.883, -7.863], [-3.075, 7.107, -7.257], [-4.612, 9.772, -7.252], [-1.542, 4.447, -7.254], [1.539, 4.441, -7.254], [-6.156, 7.103, -7.251], [-0.001, 7.107, -7.252], [0.0, 1.782, -7.25], [-0.001, 1.781, -5.354], [-6.149, 7.102, -5.354], [-4.614, 9.767, -5.354], [-0.002, 7.105, -5.355], [-3.073, 7.106, -5.358], [1.541, 4.442, -5.357], [-1.537, 4.44, -5.356], [1.536, 0.888, -4.723], [-4.609, 6.217, -4.722], [-3.075, 8.881, -4.722], [-3.077, 3.554, -4.723], [-1.539, 6.214, -4.723], [3.077, 3.551, -4.722], [0.003, 3.556, -4.722], [1.538, 0.888, -2.832], [-4.614, 6.215, -2.832], [-3.076, 8.879, -2.832], [-3.076, 3.552, -2.832], [-1.538, 6.215, -2.832], [3.076, 3.552, -2.832], [0.0, 3.552, -2.832], [-4.614, 7.991, -2.209], [-3.076, 5.327, -2.209], [-1.538, 7.991, -2.209], [-1.538, 2.664, -2.209], [0.0, 5.327, -2.209], [0.0, 0.0, -2.209], [1.538, 2.664, -2.209], [-4.614, 7.991, -0.315], [-3.076, 5.327, -0.315], [-1.538, 7.991, -0.315], [-1.538, 2.664, -0.315], [0.0, 5.327, -0.315], [0.0, 0.0, -0.315], [1.538, 2.664, -0.315], [1.538, 0.888, 0.315], [-4.614, 6.215, 0.315], [-3.076, 8.879, 0.315], [-3.076, 3.552, 0.315], [-1.538, 6.215, 0.315], [3.076, 3.552, 0.315], [0.0, 3.552, 0.315], [1.538, 0.888, 2.203], [-4.614, 6.215, 2.203], [-3.076, 8.879, 2.203], [-3.076, 3.552, 2.203], [-1.538, 6.215, 2.203], [3.076, 3.552, 2.203], [0.0, 3.552, 2.203], [0.0, 1.776, 2.826], [-6.152, 7.103, 2.826], [-4.614, 9.767, 2.826], [0.0, 7.103, 2.826], [-3.076, 7.103, 2.826], [1.538, 4.44, 2.826], [-1.538, 4.44, 2.826], [-0.002, 1.772, 4.721], [-6.154, 7.11, 4.711], [-4.616, 9.772, 4.724], [0.004, 7.101, 4.725], [-3.077, 7.101, 4.707], [1.547, 4.444, 4.735], [-1.541, 4.431, 4.714], [1.533, 0.892, 5.364], [-4.62, 6.222, 5.341], [-3.075, 8.877, 5.326], [-3.07, 3.556, 5.395], [-1.541, 6.203, 5.33], [3.086, 3.55, 5.393], [0.001, 3.548, 5.332], [-3.073, 8.858, 7.19], [0.001, 3.548, 7.202], [-4.638, 6.226, 7.223], [-1.55, 6.196, 7.208], [1.532, 0.894, 7.264], [-3.073, 3.566, 7.314], [3.101, 3.54, 7.311], [-1.54, 7.955, 7.804], [-4.62, 8.012, 7.84], [-0.012, 5.316, 7.844], [-3.112, 5.374, 7.886], [1.532, 2.678, 7.873], [-3.038, 10.595, 7.908], [-1.509, 2.668, 7.92], [-3.265, 5.864, 9.743], [-1.785, 7.764, 9.672], [-4.361, 8.154, 9.727], [-2.88, 10.075, 9.768], [-0.015, 5.03, 9.713], [1.251, 2.901, 9.741], [-1.15, 2.821, 9.815], [-5.49, 6.654, 11.019], [0.209, 6.913, 11.046], [1.8, 4.765, 11.18], [2.938, 2.308, 11.17], [-1.834, 4.773, 11.122], [0.528, 1.178, 11.208], [-3.713, 6.013, 12.654], [-1.586, 7.39, 12.603], [-2.814, 9.74, 12.628], [-1.185, 1.539, 12.939], [-5.071, 8.377, 12.654], [-2.514, 3.684, 13.075], [1.159, 2.905, 12.85], [-0.13, 5.094, 12.86], [0.776, 0.894, 14.258], [-1.997, 5.674, 14.396], [3.065, 2.181, 14.288], [-4.394, 4.333, 14.423], [-5.615, 6.554, 14.235], [1.616, 4.575, 14.623], [-3.31, 7.905, 14.295], [-0.618, 3.305, 14.573], [-1.028, 1.301, 15.96], [-2.534, 3.879, 16.059], [-3.854, 6.163, 16.011], [-5.137, 8.368, 15.953], [1.273, 2.598, 16.003], [-0.238, 5.214, 16.111], [-1.554, 7.503, 16.035], [-2.805, 9.729, 15.933], [-0.612, 3.204, 17.506], [-2.061, 5.702, 17.685], [-3.348, 7.97, 17.672], [3.076, 2.194, 17.63], [1.707, 4.536, 17.5], [-4.35, 4.379, 17.686], [-5.664, 6.625, 17.683], [0.74, 0.845, 17.648]]}, "structure_relaxed_in_r2scan": {"lattice_angstrom": [[4.614, 2.664, 0.0], [-7.689, 7.991, 0.0], [-2.738, -0.815, 35.12]], "species": ["Cu", "Cu", "Cu", "Cu", "Cu", "Cu", "Cu", "Cu", "Cu", "Cu", "Cu", "Cu", "Cu", "Cu", "Cu", "Cu", "Si", "Cu", "Cu", "Cu", "Cu", "Cu", "Cu", "Cu", "Si", "Si", "Si", "Si", "Si", "Si", "Si", "C", "C", "C", "C", "C", "C", "C", "Si", "Si", "Si", "Si", "Si", "Si", "Si", "C", "C", "C", "C", "C", "C", "C", "Si", "Si", "Si", "Si", "Si", "Si", "Si", "C", "C", "C", "C", "C", "C", "C", "Si", "Si", "Si", "Si", "Si", "Si", "Si", "C", "C", "C", "C", "C", "C", "C", "Si", "Si", "Si", "Si", "Si", "Si", "Si", "C", "C", "C", "C", "C", "C", "C", "Si", "Si", "Si", "Si", "Si", "Si", "Si", "C", "C", "C", "C", "C", "C", "C", "Si", "Si", "Si", "Si", "Si", "Si", "Si", "C", "C", "C", "C", "C", "C", "C", "Si", "Si", "Si", "Si", "Si", "Si", "Si", "C", "C", "C", "C", "C", "C", "C", "Si", "Si", "Si", "Si", "Si", "Si", "Si", "Cu", "Cu", "Cu", "Cu", "Cu", "Cu", "Cu", "Cu", "Cu", "Cu", "Cu", "Cu", "Cu", "Cu", "Cu", "Cu", "Cu", "Cu", "Cu", "Cu", "Cu", "Cu", "Cu", "Cu", "Cu", "Cu", "Cu", "Cu", "Cu", "Cu", "Cu", "Cu", "Cu", "Cu", "Cu", "Cu", "Cu", "Cu"], "cartesian_positions_angstrom": [[-2.409, 9.241, -15.796], [-1.112, 6.98, -15.783], [3.952, 3.556, -15.924], [-2.013, 3.222, -16.0], [0.317, 4.517, -15.991], [-3.396, 5.639, -15.755], [1.641, 2.238, -15.886], [-4.702, 7.904, -15.74], [-1.478, 5.017, -14.329], [2.124, 4.109, -14.325], [0.779, 6.327, -14.337], [-0.23, 2.748, -14.323], [-2.854, 7.449, -14.074], [-4.22, 9.818, -14.181], [-0.608, 8.73, -14.108], [-6.599, 8.459, -14.21], [-4.745, 7.986, -12.761], [-3.296, 5.454, -12.72], [1.585, 2.329, -12.691], [0.315, 4.559, -12.633], [-2.009, 3.236, -12.64], [-0.977, 6.785, -12.522], [3.892, 3.69, -12.505], [-2.388, 9.359, -12.502], [0.01, 5.325, -10.417], [-1.529, 2.658, -10.416], [-3.078, 5.309, -10.435], [1.527, 2.661, -10.417], [-1.531, 7.994, -10.431], [-7.681, 7.99, -10.414], [-4.64, 7.98, -10.387], [-3.09, 8.864, -9.78], [-1.542, 6.206, -9.784], [3.069, 3.545, -9.767], [-0.003, 3.546, -9.755], [-3.077, 3.546, -9.759], [-4.618, 6.21, -9.768], [-6.158, 8.873, -9.748], [-3.077, 8.875, -7.877], [0.0, 3.551, -7.873], [-3.076, 3.549, -7.876], [-1.537, 6.213, -7.884], [3.076, 3.55, -7.874], [-4.616, 6.21, -7.881], [-6.156, 8.877, -7.869], [-3.076, 7.099, -7.254], [-4.614, 9.764, -7.249], [-1.538, 4.44, -7.249], [1.539, 4.438, -7.244], [-6.153, 7.098, -7.248], [-0.002, 7.101, -7.25], [-0.002, 1.775, -7.243], [-0.001, 1.775, -5.353], [-6.153, 7.101, -5.355], [-4.613, 9.766, -5.354], [-0.001, 7.102, -5.357], [-3.076, 7.102, -5.356], [1.538, 4.439, -5.353], [-1.539, 4.44, -5.356], [1.538, 0.887, -4.72], [-4.614, 6.214, -4.721], [-3.076, 8.877, -4.72], [-3.076, 3.552, -4.72], [-1.538, 6.215, -4.72], [3.076, 3.551, -4.718], [-0.001, 3.552, -4.719], [1.538, 0.888, -2.832], [-4.614, 6.215, -2.832], [-3.076, 8.879, -2.832], [-3.076, 3.552, -2.832], [-1.538, 6.215, -2.832], [3.076, 3.552, -2.832], [0.0, 3.552, -2.832], [-4.614, 7.991, -2.209], [-3.076, 5.327, -2.209], [-1.538, 7.991, -2.209], [-1.538, 2.664, -2.209], [0.0, 5.327, -2.209], [0.0, 0.0, -2.209], [1.538, 2.664, -2.209], [-4.614, 7.991, -0.315], [-3.076, 5.327, -0.315], [-1.538, 7.991, -0.315], [-1.538, 2.664, -0.315], [0.0, 5.327, -0.315], [0.0, 0.0, -0.315], [1.538, 2.664, -0.315], [1.538, 0.888, 0.315], [-4.614, 6.215, 0.315], [-3.076, 8.879, 0.315], [-3.076, 3.552, 0.315], [-1.538, 6.215, 0.315], [3.076, 3.552, 0.315], [0.0, 3.552, 0.315], [1.538, 0.888, 2.203], [-4.614, 6.215, 2.203], [-3.076, 8.879, 2.203], [-3.076, 3.552, 2.203], [-1.538, 6.215, 2.203], [3.076, 3.552, 2.203], [0.0, 3.552, 2.203], [0.0, 1.776, 2.826], [-6.152, 7.103, 2.826], [-4.614, 9.767, 2.826], [0.0, 7.103, 2.826], [-3.076, 7.103, 2.826], [1.538, 4.44, 2.826], [-1.538, 4.44, 2.826], [-0.004, 1.772, 4.723], [-6.157, 7.111, 4.711], [-4.625, 9.773, 4.724], [-0.001, 7.102, 4.726], [-3.081, 7.097, 4.708], [1.543, 4.444, 4.737], [-1.545, 4.435, 4.716], [1.527, 0.892, 5.367], [-4.626, 6.222, 5.341], [-3.082, 8.876, 5.313], [-3.076, 3.559, 5.391], [-1.544, 6.205, 5.339], [3.081, 3.552, 5.392], [-0.004, 3.551, 5.33], [-3.082, 8.865, 7.174], [-0.005, 3.554, 7.197], [-4.649, 6.231, 7.222], [-1.555, 6.202, 7.219], [1.524, 0.898, 7.27], [-3.086, 3.57, 7.314], [3.087, 3.544, 7.314], [-1.554, 7.965, 7.8], [-4.626, 8.02, 7.835], [-0.02, 5.314, 7.852], [-3.126, 5.38, 7.888], [1.518, 2.683, 7.874], [-3.051, 10.596, 7.897], [-1.518, 2.679, 7.911], [-3.268, 5.871, 9.745], [-1.812, 7.794, 9.666], [-4.366, 8.16, 9.721], [-2.896, 10.071, 9.749], [-0.013, 5.033, 9.725], [1.232, 2.886, 9.747], [-1.158, 2.852, 9.79], [-5.454, 6.634, 11.009], [0.238, 6.908, 11.06], [1.816, 4.758, 11.164], [2.939, 2.315, 11.159], [-1.845, 4.782, 11.107], [0.557, 1.132, 11.192], [-3.682, 6.013, 12.666], [-1.554, 7.42, 12.627], [-2.798, 9.738, 12.621], [-1.162, 1.54, 12.916], [-5.038, 8.364, 12.646], [-2.49, 3.679, 13.063], [1.168, 2.887, 12.822], [-0.121, 5.086, 12.845], [0.789, 0.895, 14.251], [-1.977, 5.666, 14.398], [3.078, 2.181, 14.274], [-4.376, 4.33, 14.416], [-5.597, 6.566, 14.247], [1.627, 4.563, 14.596], [-3.296, 7.91, 14.313], [-0.592, 3.296, 14.572], [-1.026, 1.303, 15.955], [-2.517, 3.861, 16.051], [-3.839, 6.158, 16.013], [-5.13, 8.378, 15.969], [1.295, 2.597, 16.009], [-0.216, 5.207, 16.113], [-1.534, 7.489, 16.042], [-2.795, 9.734, 15.932], [-0.596, 3.199, 17.509], [-2.049, 5.691, 17.692], [-3.331, 7.968, 17.681], [3.097, 2.202, 17.648], [1.72, 4.532, 17.509], [-4.327, 4.372, 17.689], [-5.656, 6.622, 17.682], [0.738, 0.847, 17.659]]}}, {"contact_face": "(111)", "contact_strains_percent": [5.3, 5.3], "area_angstrom2": 24.6, "formula": "C24Cu26Si28", "electron_barrier_eV": 1.18, "hole_barrier_eV": 1.96, "interface_energy_J_per_m2": 1.69, "rough_electron_barrier_at_the_opposite_face_eV": 1.69, "k_mesh": [6, 6, 1], "largest_force_eV_per_angstrom": 0.063, "relaxation_settled": true, "thickest_mixed_layer_angstrom": 0.2, "contact_atoms": 26, "contact_atoms_over_3.6_angstrom_from_the_semiconductors": 14, "structure_from_the_learned_potential": {"lattice_angstrom": [[4.614, 2.664, 0.0], [-4.614, 2.664, 0.0], [1.53, -0.899, 35.764]], "species": ["Cu", "Cu", "Cu", "Cu", "Si", "Cu", "Cu", "Cu", "Si", "Si", "Si", "C", "C", "C", "Si", "Si", "Si", "C", "C", "C", "Si", "Si", "Si", "C", "C", "C", "Si", "Si", "Si", "C", "C", "C", "Si", "Si", "Si", "C", "C", "C", "Si", "Si", "Si", "C", "C", "C", "Si", "Si", "Si", "C", "C", "C", "Si", "Si", "Si", "C", "C", "C", "Si", "Si", "Si", "Cu", "Cu", "Cu", "Cu", "Cu", "Cu", "Cu", "Cu", "Cu", "Cu", "Cu", "Cu", "Cu", "Cu", "Cu", "Cu", "Cu", "Cu", "Cu"], "cartesian_positions_angstrom": [[0.004, 5.329, -14.633], [2.333, 3.988, -14.62], [-2.326, 3.985, -14.623], [0.002, 2.693, -14.622], [-1.538, 2.669, -12.743], [3.08, 2.613, -12.588], [0.725, 1.362, -12.588], [0.817, 4.023, -12.584], [0.001, 5.331, -10.444], [1.539, 2.668, -10.439], [-1.536, 2.668, -10.365], [-3.078, 3.556, -9.768], [0.003, 3.557, -9.768], [3.077, 3.551, -9.767], [-3.079, 3.558, -7.873], [0.004, 3.558, -7.872], [3.076, 3.551, -7.873], [-1.538, 4.442, -7.253], [1.539, 4.444, -7.253], [-0.002, 1.781, -7.253], [-0.0, 1.778, -5.355], [1.539, 4.442, -5.355], [-1.538, 4.441, -5.355], [1.538, 0.889, -4.723], [-1.538, 0.889, -4.723], [0.0, 3.553, -4.723], [1.538, 0.888, -2.832], [-1.538, 0.888, -2.832], [0.0, 3.552, -2.832], [-1.538, 2.664, -2.209], [0.0, 0.0, -2.209], [1.538, 2.664, -2.209], [-1.538, 2.664, -0.315], [0.0, 0.0, -0.315], [1.538, 2.664, -0.315], [1.538, 0.888, 0.315], [-1.538, 0.888, 0.315], [0.0, 3.552, 0.315], [1.538, 0.888, 2.203], [-1.538, 0.888, 2.203], [0.0, 3.552, 2.203], [0.0, 1.776, 2.826], [1.538, 4.44, 2.826], [-1.538, 4.44, 2.826], [-0.0, 1.775, 4.723], [1.538, 4.439, 4.718], [-1.538, 4.439, 4.717], [1.541, 0.885, 5.356], [-1.542, 0.884, 5.356], [-0.001, 3.555, 5.356], [-3.071, 3.546, 7.244], [3.07, 3.546, 7.244], [-0.002, 3.555, 7.244], [1.531, 2.66, 7.865], [-1.535, 2.657, 7.865], [0.001, 0.003, 7.865], [0.023, 0.373, 9.729], [1.205, 2.492, 9.73], [-1.222, 2.455, 9.73], [-0.048, 3.984, 11.19], [2.728, 3.286, 11.194], [-2.671, 3.374, 11.194], [0.906, 3.011, 13.174], [0.62, 0.368, 13.175], [-1.528, 1.938, 13.176], [3.077, 1.772, 13.192], [3.79, 3.14, 15.166], [1.536, 4.436, 15.154], [1.531, 1.707, 15.167], [-0.712, 3.131, 15.168], [2.28, 3.088, 17.146], [-0.004, 4.463, 17.146], [-0.003, 1.77, 17.159], [-2.285, 3.09, 17.147], [0.751, 3.114, 19.134], [3.072, 1.77, 19.156], [-1.547, 1.751, 19.134], [0.784, 0.442, 19.135]]}, "structure_relaxed_in_r2scan": {"lattice_angstrom": [[4.614, 2.664, 0.0], [-4.614, 2.664, 0.0], [1.534, -0.866, 35.74]], "species": ["Cu", "Cu", "Cu", "Cu", "Si", "Cu", "Cu", "Cu", "Si", "Si", "Si", "C", "C", "C", "Si", "Si", "Si", "C", "C", "C", "Si", "Si", "Si", "C", "C", "C", "Si", "Si", "Si", "C", "C", "C", "Si", "Si", "Si", "C", "C", "C", "Si", "Si", "Si", "C", "C", "C", "Si", "Si", "Si", "C", "C", "C", "Si", "Si", "Si", "C", "C", "C", "Si", "Si", "Si", "Cu", "Cu", "Cu", "Cu", "Cu", "Cu", "Cu", "Cu", "Cu", "Cu", "Cu", "Cu", "Cu", "Cu", "Cu", "Cu", "Cu", "Cu", "Cu"], "cartesian_positions_angstrom": [[0.014, 5.321, -14.624], [2.35, 3.979, -14.612], [-2.326, 3.972, -14.611], [0.012, 2.694, -14.618], [-1.529, 2.667, -12.738], [3.092, 2.585, -12.592], [0.708, 1.366, -12.587], [0.836, 4.029, -12.589], [-0.002, 5.329, -10.452], [1.535, 2.668, -10.447], [-1.54, 2.668, -10.37], [-3.08, 3.557, -9.764], [-0.001, 3.556, -9.76], [3.074, 3.555, -9.765], [-3.081, 3.558, -7.875], [0.001, 3.558, -7.874], [3.075, 3.552, -7.876], [-1.54, 4.443, -7.246], [1.538, 4.444, -7.246], [-0.002, 1.78, -7.246], [-0.0, 1.778, -5.354], [1.537, 4.441, -5.354], [-1.539, 4.442, -5.354], [1.538, 0.889, -4.718], [-1.538, 0.89, -4.718], [-0.001, 3.554, -4.718], [1.538, 0.888, -2.832], [-1.538, 0.888, -2.832], [0.0, 3.552, -2.832], [-1.538, 2.664, -2.209], [0.0, 0.0, -2.209], [1.538, 2.664, -2.209], [-1.538, 2.664, -0.315], [0.0, 0.0, -0.315], [1.538, 2.664, -0.315], [1.538, 0.888, 0.315], [-1.538, 0.888, 0.315], [0.0, 3.552, 0.315], [1.538, 0.888, 2.203], [-1.538, 0.888, 2.203], [0.0, 3.552, 2.203], [0.0, 1.776, 2.826], [1.538, 4.44, 2.826], [-1.538, 4.44, 2.826], [-0.001, 1.774, 4.725], [1.537, 4.438, 4.719], [-1.538, 4.438, 4.718], [1.542, 0.884, 5.354], [-1.543, 0.883, 5.354], [-0.001, 3.554, 5.354], [-3.07, 3.546, 7.244], [3.069, 3.546, 7.244], [-0.001, 3.557, 7.244], [1.528, 2.658, 7.867], [-1.531, 2.656, 7.867], [0.0, 0.008, 7.864], [0.022, 0.367, 9.729], [1.194, 2.49, 9.732], [-1.212, 2.452, 9.731], [-0.049, 3.998, 11.194], [2.715, 3.273, 11.19], [-2.663, 3.358, 11.189], [0.924, 2.994, 13.15], [0.594, 0.355, 13.158], [-1.534, 1.951, 13.155], [3.072, 1.762, 13.21], [3.782, 3.156, 15.159], [1.537, 4.437, 15.143], [1.516, 1.701, 15.16], [-0.699, 3.125, 15.159], [2.282, 3.09, 17.141], [0.001, 4.471, 17.139], [-0.004, 1.774, 17.158], [-2.278, 3.096, 17.134], [0.753, 3.126, 19.132], [3.087, 1.782, 19.151], [-1.54, 1.763, 19.13], [0.795, 0.455, 19.134]]}}], "notes_on_the_results": {"notes": ["the chemical potentials given are in the middle of the range that the two crystals allow; the search could add or remove atoms at those, as if from a reservoir, and the interface energy includes what that gained; had the two crystals been their only source, with pure elements left over, the same cells would give about 2.2 J/m², or less if those elements reacted in turn"]}, "run_times": ["structure search with the learned potential PET-MAD, 6 runs (78 to 241 atoms): 684 to 999 s each on 16 vCPUs (AMD EPYC).", "r²SCAN relaxation in our DFT code, 4 runs (78 to 241 atoms): 96 to 393 s each on 16 vCPUs (AMD EPYC).", "r²SCAN single point in our DFT code (241 atoms): 4,888 s on 16 vCPUs (AMD EPYC).", "r²SCAN single point in our DFT code, 3 runs (78 to 181 atoms): 133 to 366 s each on 16 vCPUs (AMD EPYC)."]}